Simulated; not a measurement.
{"formula": "FrPaS3", "space_group": "Pm-3m", "property": "relaxed structure and formation energy", "method": {"name": "r²SCAN+rVV10", "program": "dft", "known_error": "On compounds of Pa to Cm in our tests, with or without rVV10, it missed over 50 measured formation enthalpies by 0.07 to 0.08 eV per atom and 147 volumes by 2.2% on average."}, "notes": ["A learned potential took the relaxation's first steps, and DFT finished it. No distortion of lower symmetry was looked for, except any that an order of spins or orbitals brings, so the crystal may be unstable against one.", "The values with spin–orbit coupling rest on a further run, with no atom moved. All the others leave it out. With Pa to Cm we haven't tested the coupling's effect on the formation energy against measurement, and it can differ much between functionals and between programs.", "The hull is built from a list of measured and predicted phases of these elements, in the same method. Most of those were relaxed by a learned potential and then loosely by DFT, which in a few left the potential's cell as it was.", "Our list of phases has no other structure of this formula, so none was compared.", "Nearly all the compounds of Fr from which the hull is built are copies of like elements' compounds, so a missing competing phase is likelier than usual.", "Few compounds of Pa have been made, so a missing competing phase is likelier than usual.", "Francium and protactinium have no stable isotopes, so this crystal is radioactive.", "The gap in r²SCAN+rVV10 is typically 20 to 30% too narrow, by our tests.", "With spin–orbit coupling a gap in r²SCAN+rVV10 is usually too narrow, so it needn't be nearer the real one than the gap without."], "structure": {"cell": {"a": 5.285}, "sites": [["Fr", "1a", 0, 0, 0], ["Pa", "1b", 0.5, 0.5, 0.5], ["S", "3c", 0, 0.5, 0.5]], "relaxed_in": "r²SCAN+rVV10", "before_relaxation": {"source": "a guess, made by putting other elements into another crystal's structure, with its cell estimated from like compounds, by learned potentials and a fit to DFT's volumes", "space_group": "Pm-3m", "cell": {"a": 5.338}, "sites": [["Fr", "1a", 0, 0, 0], ["Pa", "1b", 0.5, 0.5, 0.5], ["S", "3c", 0, 0.5, 0.5]]}}, "values": {"formation_energy_eV_per_atom": -1.812, "energy_above_hull_meV_per_atom": 0, "band_gap_eV": 1.45, "gap_is_direct": true, "least_direct_gap_eV": 1.45, "density_g_per_cm3": 6.19, "volume_Å3_per_atom": 29.53, "magnetic_order": "none", "formation_energy_with_spin_orbit_eV_per_atom": -1.822, "band_gap_with_spin_orbit_eV": 1.17, "least_direct_gap_with_spin_orbit_eV": 1.17, "dimensions_of_bonding": 3, "is_polar": false, "nearest_neighbours_Å": {"Pa–S": 2.64, "Fr–S": 3.74}, "neighbours": {"Fr": "12 S at 3.74 Å [FrS₁₂ cuboctahedron]", "Pa": "6 S at 2.64 Å [PaS₆ octahedron]", "S": "2 Pa at 2.64 Å (180° apart) and 4 Fr at 3.74 Å"}, "lowest_mixture_of_other_formulas": [{"formula": "Fr4Pa3S10", "space_group": "I4/mmm", "share_of_atoms": 0.68, "formation_energy_eV_per_atom": -1.694, "structure_is_by_analogy": true}, {"formula": "FrPa2S5", "space_group": "Immm", "share_of_atoms": 0.32, "formation_energy_eV_per_atom": -1.842, "structure_is_by_analogy": true}], "energy_above_that_mixture_meV_per_atom": -71}, "notes_on_the_results": {"notes": ["Through its 6 S, Pa shares corners with 6 Pa (Pa–S–Pa 180°). That count leaves out Fr.", "The formation energy is relative to bcc Fr (a calculated form, as the solid has never been made), tetragonal Pa and orthorhombic S₈.", "The relaxed crystal is itself among the listed phases, one built by analogy with a form of CsPaS₃.", "No moments survive from a start with parallel spins.", "The band gap is direct, at R."]}, "run_times": {"relaxation_and_ground_state": ["The learned potential PET-MAD, first guess at the structure, which DFT may not use (5 atoms): 12 s on 4 vCPUs (AMD EPYC).", "r²SCAN+rVV10 single point, 3 runs (5 atoms): from 13 s (54 k-points) to 20 s (54 k-points, spin-polarised) on 4 vCPUs (Intel Xeon), summing to 50 s.", "r²SCAN+rVV10 relaxation (5 atoms, 54 k-points, 4 steps): 39 s on 4 vCPUs (Intel Xeon).", "r²SCAN+rVV10 single point with band energies, 2 runs (5 atoms, 54 k-points): 11 s (bands at 9 k-points) and 16 s (bands at 36 k-points) on 4 vCPUs (Intel Xeon).", "r²SCAN+rVV10+SOC single point with band energies (5 atoms, 54 k-points, bands at 6 k-points): 52 s on 4 vCPUs (Intel Xeon).", "r²SCAN+rVV10+SOC single point with band energies (5 atoms, 54 k-points, with a search for the band edges over many further k-points): 29 s on 16 vCPUs (Intel Xeon).", "Together these used 20 vCPU-minutes."]}}